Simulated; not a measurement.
{"formula": "BaPd3Si", "space_group": "Imma", "property": "plasma frequency and Fermi velocity", "method": {"name": "r²SCAN", "program": "The DFT code and BoltzTraP2 26.3.1", "known_error": "In our tests on 28 metals, its plasma frequencies missed the measured ones by 13% in the median and were mostly too high, most of all in the magnets Fe and FeSn, at 1.7 and 2.6 times the measured."}, "notes": ["BoltzTraP2 interpolated the bands from 450 irreducible k-points. The sums over the Fermi surface are at 300 K, without spin–orbit coupling. The plasma frequency is Drude's, unscreened. All electrons are taken to have one mean free path λ, which isn't calculated. Correlations that make electrons heavier are left out."], "values": {"plasma_frequency_eV": 3.35, "rms_fermi_velocity_1e5_m_per_s": 4.6, "resistivity_times_mean_free_path_1e-16_ohm_m2": 21.9, "lowest_plasma_frequency_eV": 3.2, "highest_plasma_frequency_eV": 3.56, "resistivity_times_mean_free_path_along_best_axis_1e-16_ohm_m2": 18.4, "resistivity_times_mean_free_path_along_worst_axis_1e-16_ohm_m2": 24.8}, "structure": {"cell": {"a": 5.848, "b": 9.407, "c": 7.617}, "sites": [["Ba", "4e", 0, 0.25, 0.4371], ["Pd", "4e", 0, 0.25, 0.9081], ["Pd", "8g", 0.25, 0.5405, 0.25], ["Si", "4a", 0, 0, 0]], "relaxed_in": "r²SCAN", "starting_structure": "a calculated one from the Alexandria database"}, "ground_state": {"method": "r²SCAN", "program": "dft", "energy_above_hull_meV_per_atom": 13, "magnetic_order": "none"}, "notes_on_the_results": {"notes": ["The plasma frequency is 3.56 eV along b, 3.28 along a and 3.20 along c, with a root mean square of 3.35. On their own k-mesh, these sums have 0.43 states per eV and atom at the Fermi level.", "The resistivity times λ is 18.4 × 10⁻¹⁶ Ω m² along b, 23.8 along c and 24.8 along a, with a harmonic mean of 21.9.", "The remaining notes are on the crystal's structure and ground state.", "The crystal lies 13 meV per atom above another structure of this formula, one built by analogy with a form of BaPd₃P, in space group I4_1md."]}, "run_times": {"this_property": ["r²SCAN single point with band energies, 5 runs (10 atoms, 256 k-points): from 13 s (bands at 71 k-points) to 22 s (bands at 320 k-points) on 16 vCPUs (AMD EPYC), summing to 84 s.", "BoltzTraP2, band interpolation and Boltzmann transport, 3 runs (10 atoms, 4 bands): from 4 s (188 irreducible k-points) to 6 s (71 irreducible k-points) on 4 vCPUs (AMD EPYC), summing to 15 s.", "Together these used 23 vCPU-minutes."]}}